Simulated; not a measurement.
{"formula": "Cs2SrBrCl3", "space_group": "Immm", "property": "effective masses", "method": {"name": "r²SCAN+rVV10 without spin–orbit coupling or phonons, as the bare bands' conductivity masses, averaged over each edge's carriers at 300 K", "program": "The DFT code and BoltzTraP2 26.3.1", "known_error": "We have no test on bands as narrow as its holes', whose masses depend strongly on the functional, and whose real carriers often hop as small polarons, while in our tests the electrons' masses of 12 semiconductors were 8% off HSE06's."}, "notes": ["A carrier's mass is the harmonic mean over directions.", "The distance to the next band is the least at one k-point, among the states within 0.1 eV of the edge.", "Values are capped at 50 mₑ. A heavier mass is only rough, and the interpolation's noise can make it far too light.", "Coordinates of k are in the reciprocal axes of the conventional cell.", "The remaining notes are on the crystal's structure and ground state.", "The gap of a halide in r²SCAN+rVV10 is typically 25 to 35% too narrow, by our tests."], "structure": {"cell": {"a": 5.597, "b": 5.846, "c": 17.322}, "sites": [["Cs", "4i", 0, 0, 0.3571], ["Sr", "2a", 0, 0, 0], ["Br", "2d", 0.5, 0, 0.5], ["Cl", "2b", 0, 0.5, 0.5], ["Cl", "4i", 0, 0, 0.1641]], "relaxed_in": "r²SCAN+rVV10", "starting_structure": "a calculated one from the Alexandria database"}, "values": {"electron_mass_mₑ": 0.45, "electron_masses_by_direction_mₑ": {"along b": 0.43, "along a": 0.43, "along c": 0.49}, "electron_density_of_states_mass_mₑ": 0.44, "effective_density_of_conduction_states_at_300_K_per_cm3": 7.4e+18, "conduction_bottom_at": "Γ", "distance_to_the_next_conduction_band_eV": 0.58, "hole_mass_mₑ": 10, "hole_masses_by_direction_mₑ": {"along b": 4.8, "along c": 13, "along a": "over 50"}, "hole_density_of_states_mass_mₑ": 11, "effective_density_of_valence_states_at_300_K_per_cm3": 9.8e+20, "valence_top_at": "zone-boundary point k = (0.5, 0.5, 0)", "distance_to_the_next_valence_band_eV": 0.0}, "ground_state": {"method": "r²SCAN+rVV10", "program": "dft", "energy_above_hull_meV_per_atom": 75, "magnetic_order": "none"}, "notes_on_the_results": {"notes": ["Holes, whose edge lies at the zone-boundary point k = (0.5, 0.5, 0): 4.85 mₑ along b, 13.4 along c and 70 along a, with a harmonic mean of 10.2. Their density-of-states mass, with all bands and valleys, is 11.5 mₑ. At the edge's own wavevector, the next band lies 0.16 eV lower. Among the states within 0.1 eV of the edge, that vertical distance falls to zero."]}, "run_times": {"this_property": ["r²SCAN+rVV10 single point with band energies, 2 runs (7 atoms, 32 k-points): 10 s (bands at 21 k-points) and 19 s (bands at 40 k-points) on 4 vCPUs (Intel Xeon).", "r²SCAN+rVV10 single point with band energies, 4 runs (7 atoms, 32 k-points): from 11 s (bands at 133 k-points) to 32 s (bands at 320 k-points) on 16 vCPUs (Intel Xeon), summing to 66 s.", "BoltzTraP2, band interpolation and Boltzmann transport (7 atoms, 7 bands, 397 irreducible k-points): 14 s on 4 vCPUs (AMD EPYC).", "Together these used 20 vCPU-minutes."]}}